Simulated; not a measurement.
{"formula": "W3Fe3N", "space_group": "Fd-3m", "property": "electric field gradients and quadrupole couplings", "method": {"name": "r²SCAN", "program": "dft", "known_error": "In our tests on 74 crystals, none a known magnet or with a U, 83 quadrupole couplings lay typically 10% from the measured ones, but small ones can be far off, and in four salts with nearly degenerate d orbitals Fe's Mössbauer splittings were mostly 1.6 to 3 times too large."}, "notes": ["The gradients are for atoms at rest. Vzz is the tensor's principal value of largest size. A coupling is the size of eQVzz/h, for the isotope's tabulated quadrupole moment Q (Stone, IAEA, INDC(NDS)-0833, 2021). A site's number counts its element's sites in the structure's order.", "Spin–orbit coupling is left out, which can move the gradients at and beside W. In our tests it moved some heavy elements' by next to nothing, and Bi's in Bi₂Se₃ by over half.", "We haven't compared a gradient at W with measurement, so the known error doesn't cover it.", "The gradients are those of the magnetic state, whose order, uneven filling of the orbitals or slight distortion can give a site a gradient or an asymmetry that the structure's symmetry forbids. Where it makes a site's atoms differ, the largest is given. An NQR line leaves out the hyperfine field of that order, which would split it.", "The remaining notes are on the crystal's structure and ground state.", "r²SCAN can give a metal moments that are too large, or that the real one lacks, and can choose the wrong order.", "r²SCAN puts the magnetic metals Cr, Fe and Co too low in energy beside many of their compounds, so this crystal's energy above the hull may be too high."], "caution": "Some of these results are doubtful; see the notes after them.", "values": {"sites": {"W": {"Vzz_1e21_V_per_m2": -11.3, "asymmetry": 0.86}, "Fe1": {"Vzz_1e21_V_per_m2": -4.26, "asymmetry": 0.0}, "Fe2": {"Vzz_1e21_V_per_m2": 0.38, "asymmetry": 0.0}, "N": {"Vzz_1e21_V_per_m2": -0.33, "asymmetry": 0.0, "Vzz_axis": "along ⟨111⟩", "isotope": "14N", "quadrupole_coupling_size_MHz": 0.161, "highest_NQR_line_MHz": 0.121}}}, "structure": {"origin_choice": 2, "cell": {"a": 11.128}, "sites": [["W", "48f", 0.4282, 0.125, 0.125], ["Fe", "16c", 0, 0, 0], ["Fe", "32e", 0.2069, 0.2069, 0.2069], ["N", "16d", 0.5, 0.5, 0.5]], "relaxed_in": "r²SCAN", "starting_structure": "a calculated one from the Materials Project"}, "ground_state": {"method": "r²SCAN", "program": "dft", "energy_above_hull_meV_per_atom": 92, "magnetic_order": "ferromagnetic"}, "notes_on_the_results": {"notes": ["Among the atoms of N, Vzz lies along 4 different directions.", "By Löwdin's projections, N's p orbital along the axis of Vzz holds 1.42 electrons, and the two across it 1.39 each on average. These counts move charge from anions to cations, so they compare only between sites with like neighbours, and to about 0.03 electron. In our tests an imbalance of under 0.2 electron followed the gradient poorly.", "At W, Fe1 and Fe2, a coarser mesh of k-points may change the gradient by up to a quarter, or by 0.04 × 10²¹ V/m² where it is small.", "Where the asymmetry is near 1, Vzz's sign and axis say little."]}, "run_times": {"this_property": ["r²SCAN single point with electric field gradients, 2 runs (28 atoms, spin-polarised): 51 s (6×6×6 k-mesh) and 66 s (7×7×7 k-mesh) on 16 vCPUs (AMD EPYC).", "r²SCAN single point (28 atoms, 7×7×7 k-mesh, spin-polarised): 62 s on 16 vCPUs (AMD EPYC).", "Together these used 48 vCPU-minutes."]}}